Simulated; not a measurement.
{"molecule": "Hf(EtCp)(NMe2)", "what": "The cross section and rate for the ionisation of (dimethylamido)(ethylcyclopentadienyl)hafnium by electrons, with its polarisability, in the gas", "formula": "C9H15HfN", "ligands": {"EtCp": "ethylcyclopentadienyl", "NMe2": "dimethylamido"}, "about": "Each species is calculated as one molecule in vacuum, in its lowest form found. Molecules are chosen to fill series, and some have never been made.", "series": ["The ions of Hf(NMe2)X, in the gas", "The ions of Hf(EtCp)(NMe2)ₙ, in the gas"], "method": {"structure": "The lowest form found of the neutral, a singlet, from starts that the learned potential OrbMol-v2 proposed. It was relaxed in ωB97X-D3(BJ), in PySCF.", "cross_section": "The binary-encounter-Bethe (BEB) model of Kim and Rudd (Phys. Rev. A 50, 3954), a formula with no fitted constant, on the binding and kinetic energies of Hartree–Fock orbitals from PySCF 2.15.1. Those are in def2-TZVP. The level with the largest share (95%) of the orbital that ωB97X-D3(BJ)'s ion lacks is moved to ωB97M-V's vertical ionisation energy, as is any that lies above that, and the others keep Hartree–Fock's energies, which are often too deep. The rates depend strongly on those levels, so they're rougher than the peak. It's the total over all the ions that a collision gives, but leaves out excitation followed by autoionisation. Orbitals of like energies are listed together. Atoms beyond Ne have that basis uncontracted, and SBKJC core potentials, after Huo and Kim (Chem. Phys. Lett. 319, 576). Ionisation from those cores is left out.", "on_G₀W₀'s_levels": "The same sum, on ωB97X-D3(BJ)'s orbitals in that basis, with their binding energies from PySCF's G₀W₀ (density-fitted, by analytic continuation), and with no level moved. Each estimates a band of the photoelectron spectrum, without spin–orbit coupling, though beyond about 20 eV a real band often breaks up into satellites. Levels that DFT puts deeper than 40 eV only keep DFT's energies, and are marked so. A level's make-up is Löwdin's, in the free atoms' orbitals. Each spin has levels of its own, which only roughly stand for the ion's multiplets.", "dipole_and_polarisability": "ωB97M-V without its VV10 term, in PySCF, with all electrons in x2c-TZVPPall and diffuse functions. The polarisability is the electronic part alone, from the dipole in small static fields."}, "checks_against_measurements": ["On 1 measured peak cross section of a transition metal's compound, BEB on Hartree–Fock's levels is off by 0.30 Å² (2.0%), but that is too few to judge. BEB on G₀W₀'s levels is off by 9.7%.", "The rates, and the cross sections away from the peak, aren't checked.", "On 23 measured first photoelectron bands of transition metals' compounds (mostly closed shells), G₀W₀ is off by a mean of 0.25 eV (2.6%) and at most 0.7 eV, which passes the limit of 5% that was set beforehand. Their deeper levels aren't checked.", "On 16 measured polarisabilities (of hydrides, halides, three metallocenes and OsO4), ωB97M-V is off by a mean of 0.31 Å³ (3.6%), which passes the limit of 6% that was set beforehand, as do its trends. It had no case like this one, so this counts as unchecked."], "doubts": ["Some of these results are doubtful; see the notes after them."], "vertical_ionisation_energy_eV": {"ωB97M-V": 5.99, "PBE0-D3(BJ)": 5.88, "r²SCAN-D4": 5.99, "B2GP-PLYP-D3(BJ)": 5.81}, "Hartree–Fock_orbitals_[binding_eV,kinetic_eV,electrons]": [[6.3, 22.7, 2, "moved to the ionisation energy"], [8.6, 34.2, 2], [8.9, 30.7, 2], [9.4, 31.9, 2], [11.9, 41.9, 2], [13.3, 34.2, 4], [13.6, 33.0, 4], [14.3, 27.3, 2], [14.4, 35.5, 2], [14.7, 27.5, 2], [15.0, 33.2, 4], [15.8, 32.4, 3], [15.9, 30.1, 1], [16.5, 26.6, 4], [17.0, 24.7, 2], [18.6, 30.2, 2], [19.7, 32.5, 2], [20.2, 35.2, 2], [22.0, 39.8, 2], [23.1, 36.0, 2], [25.4, 36.6, 2], [26.0, 40.6, 4], [28.7, 36.2, 2], [31.4, 46.4, 2], [32.0, 38.7, 2], [43.0, 44.3, 2], [43.9, 42.5, 4], [80.2, 33.1, 2], [305.7, 435.9, 18], [422.0, 601.9, 2]], "BEB_cross_section_Å²": {"8 eV": 1.13, "10 eV": 2.64, "12 eV": 4.43, "15 eV": 7.24, "20 eV": 13.2, "30 eV": 21.7, "50 eV": 28.4, "70 eV": 29.6, "100 eV": 28.5, "200 eV": 22.3, "500 eV": 12.9, "1000 eV": 7.82}, "its_peak": {"eV": 70, "Å²": 29.6}, "BEB_rate_coefficient_for_Maxwellian_electrons_m³_per_s": {"kT = 2 eV": {"value": 3.2e-15, "with_the_methods'_highest_and_lowest_ionisation_energies": [3.2e-15, 3.5e-15]}, "kT = 3 eV": {"value": 1.4e-14, "with_the_methods'_highest_and_lowest_ionisation_energies": [1.4e-14, 1.5e-14]}, "kT = 5 eV": {"value": 6e-14, "with_the_methods'_highest_and_lowest_ionisation_energies": [6e-14, 6.2e-14]}, "kT = 10 eV": {"value": 2.4e-13, "with_the_methods'_highest_and_lowest_ionisation_energies": [2.4e-13, 2.4e-13]}}, "on_G₀W₀'s_levels": {"G₀W₀_levels_[binding_eV,kinetic_eV,electrons,make-up]": [[5.8, 21.4, 2, "47% Hf 5d, 47% Hf 6s"], [8.0, 38.5, 2, "59% N 2p"], [8.8, 31.7, 2, "80% C 2p"], [9.1, 30.9, 2, "76% C 2p"], [10.8, 43.4, 2, "44% N 2p, 23% C 2p"], [12.3, 35.1, 4, "69% C 2p, 29% H 1s"], [12.7, 33.3, 4, "62% C 2p, 30% H 1s"], [13.2, 36.4, 2, "76% C 2p, 21% H 1s"], [13.6, 28.6, 4, "69% C 2p, 26% H 1s"], [13.6, 33.4, 4, "73% C 2p, 23% H 1s"], [14.6, 31.0, 2, "69% C 2p, 24% H 1s"], [14.7, 34.8, 2, "48% C 2p, 28% N 2p"], [15.2, 26.6, 3, "53% C 2p, 26% H 1s"], [15.5, 26.0, 3, "61% C 2p, 23% H 1s"], [16.8, 32.1, 2, "63% C 2p, 21% H 1s"], [17.6, 31.8, 2, "53% C 2p, 26% H 1s"], [18.0, 35.9, 2, "52% C 2p, 23% C 2s"], [19.5, 40.8, 2, "32% H 1s, 22% C 2p"], [20.4, 36.8, 2, "38% C 2s, 31% C 2p"], [22.4, 40.2, 6, "51% C 2s, 20% H 1s"], [24.7, 37.0, 2, "59% C 2s"], [26.7, 47.2, 2, "38% N 2s, 31% C 2s"], [26.9, 39.2, 2, "61% C 2s, 22% C 2p"], [40.3, 43.3, 6, "98% Hf 5p", "DFT's"], [72.6, 33.6, 2, "97% Hf 5s", "DFT's"], [279.8, 435.5, 18, "99% C 1s", "DFT's"], [391.2, 601.4, 2, "100% N 1s", "DFT's"]], "BEB_cross_section_Å²": {"8 eV": 1.39, "10 eV": 3.22, "12 eV": 5.21, "15 eV": 8.94, "20 eV": 16.0, "30 eV": 25.6, "50 eV": 32.6, "70 eV": 33.5, "100 eV": 32.0, "200 eV": 24.8, "500 eV": 14.3, "1000 eV": 8.61}, "its_peak": {"eV": 67, "Å²": 33.6}, "BEB_rate_coefficient_for_Maxwellian_electrons_m³_per_s": {"kT = 2 eV": 4e-15, "kT = 3 eV": 1.7e-14, "kT = 5 eV": 7.2e-14, "kT = 10 eV": 2.8e-13}, "agreement": "Its first level, at 5.78 eV, is 2% below ωB97M-V's vertical ionisation energy without its spin–orbit shift. Its peak is 13% above that on Hartree–Fock's levels, and its rate at kT = 3 eV is 22% above theirs."}, "in_ωB97M-V": {"dipole_moment_D": 0.85, "mean_polarisability_Å³": 25.8}, "atoms_in_ωB97X-D3(BJ)_Å": "Hf 0.000 0.000 0.000; C 0.770 -0.853 -2.225; C 0.488 -2.006 -1.440; C 1.468 -3.061 -0.983; C 2.907 -2.568 -0.843; C -0.915 -2.033 -1.227; C -1.493 -0.915 -1.877; C -0.454 -0.186 -2.498; H 1.754 -0.549 -2.583; H 1.119 -3.478 -0.025; H 1.438 -3.896 -1.706; H 2.974 -1.731 -0.128; H 3.310 -2.218 -1.806; H 3.565 -3.374 -0.482; H -1.452 -2.794 -0.660; H -2.553 -0.659 -1.889; H -0.570 0.726 -3.083; C 1.792 0.745 2.481; N 0.567 0.924 1.728; C -0.306 1.903 2.357; H 2.446 0.002 1.995; H 1.590 0.389 3.511; H 2.364 1.691 2.562; H 0.179 2.897 2.426; H -1.238 2.032 1.781; H -0.592 1.595 3.382", "notes_on_the_results": {"doubts": ["In ωB97M-V, Hf(EtCp)(NMe2) is a mixture of spins (⟨S²⟩ is 0.30, against 0.00 for a pure singlet), and no energy is corrected for that."]}, "run_times": ["ωB97X-D3(BJ) relaxations of a neutral species, with its vibrations, and its single points in four functionals and with spin–orbit coupling, and its ions at that structure, its Hartree–Fock orbitals and its dipole in small fields, in PySCF (26 atoms): 4,055 s on 16 vCPUs (AMD EPYC).", "ωB97X-D3(BJ) single points of a neutral and its cation, with the neutral's Hartree–Fock orbitals and G0W0 levels, in PySCF (26 atoms): 863 s on 16 vCPUs (AMD EPYC)."]}